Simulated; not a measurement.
{"formula": "C26H18N6PtS4", "space_group": "P-1", "property": "relaxed structure and formation energy", "method": {"name": "r²SCAN+rVV10", "program": "dft", "known_error": "On molecular and organic crystals with hydrogen in our tests, none with a Hubbard U, it put 14 formation energies 0.1 eV per atom below their measured enthalpies, and made volumes 5% too small, on average. Its competing phases and elements may have used any of our builds. Put on one zero, their energies agreed within 0.13 meV per atom in nine of ten, but about one magnetic run in fifty ended in another state."}, "notes": ["The values with spin–orbit coupling rest on a further run, with no atom moved. All the others leave it out.", "The hull is built from a list of measured and predicted phases of these elements, in the same method. Most of those were relaxed by a learned potential and then loosely by DFT, which in a few left the potential's cell as it was.", "In our tests the cohesive energies of 22 transition metals missed by 0.4 eV per atom on average, and a compound carries its elements' errors in proportion.", "The formation energy leaves out zero-point energy, which matters with so much hydrogen.", "The cohesive energy is relative to free atoms, and not to free molecules.", "An organic compound can lie far above the hull and still keep, since its bonds change only over high barriers.", "The groups are judged by their atoms' distances, and leave out bonds to metals.", "A label such as C1 counts that element's sites, in the structure's order.", "The formation energy is relative to fcc Pt, graphite, N₂ molecules, H₂ molecules and orthorhombic S₈.", "Our list of phases has no other structure of this formula, so none was compared."], "caution": "Some of these results are doubtful; see the notes after them.", "structure": {"cell": {"a": 8.086, "b": 8.745, "c": 9.456, "alpha": 70.75, "beta": 82.21, "gamma": 84.77}, "sites": [["Pt", "1a", 0, 0, 0], ["C", "2i", 0.0357, 0.7436, 0.6554], ["C", "2i", 0.046, 0.8532, 0.734], ["C", "2i", 0.15, 0.9813, 0.6803], ["C", "2i", 0.2434, 1.0144, 0.5371], ["C", "2i", 0.2391, 0.5864, 0.0898], ["C", "2i", 0.2516, 0.6799, 0.3059], ["C", "2i", 0.2907, 0.588, 0.9439], ["C", "2i", 0.382, 0.4187, 0.4619], ["C", "2i", 0.3788, 0.5875, 0.4087], ["C", "2i", 0.4104, 0.6939, 0.8565], ["C", "2i", 0.4267, 0.7852, 0.066], ["C", "2i", 0.4792, 0.7939, 0.9192], ["C", "2i", 0.503, 0.3316, 0.5522], ["N", "2i", 0.0226, 0.6449, 0.6007], ["N", "2i", 0.3078, 0.6832, 0.1482], ["N", "2i", 0.3204, 0.0452, 0.4192], ["H", "2i", 0.1316, 0.6237, 0.3387], ["H", "2i", 0.1439, 0.5094, 0.1633], ["H", "2i", 0.2334, 0.5081, 0.9004], ["H", "2i", 0.2331, 0.8058, 0.3037], ["H", "2i", 0.2882, 0.3554, 0.4343], ["H", "2i", 0.4511, 0.6997, 0.741], ["H", "2i", 0.4249, 0.1248, 0.1461], ["H", "2i", 0.4772, 0.8561, 0.1233], ["H", "2i", 0.5061, 0.2001, 0.5915], ["S", "2i", 0.074, 0.1913, 0.0927], ["S", "2i", 0.1724, 0.1085, 0.7824]], "relaxed_in": "r²SCAN+rVV10", "before_relaxation": {"source": "a measured one from the Crystallography Open Database", "space_group": "P-1", "cell": {"a": 8.266, "b": 9.152, "c": 9.467, "alpha": 70.47, "beta": 80.77, "gamma": 83.34}, "sites": [["Pt", "1a", 0, 0, 0], ["C", "2i", 0.0248, 0.7467, 0.6605], ["C", "2i", 0.0392, 0.8521, 0.7402], ["C", "2i", 0.1419, 0.9698, 0.6811], ["C", "2i", 0.2393, 0.9945, 0.5363], ["C", "2i", 0.2415, 0.5913, 0.0954], ["C", "2i", 0.2611, 0.6831, 0.3085], ["C", "2i", 0.2889, 0.5879, 0.9527], ["C", "2i", 0.3698, 0.4322, 0.478], ["C", "2i", 0.3836, 0.5886, 0.408], ["C", "2i", 0.4016, 0.6853, 0.8587], ["C", "2i", 0.4234, 0.7788, 0.0573], ["C", "2i", 0.4722, 0.7786, 0.914], ["C", "2i", 0.4847, 0.343, 0.5676], ["N", "2i", 0.0123, 0.655, 0.6054], ["N", "2i", 0.3105, 0.6845, 0.1474], ["N", "2i", 0.318, 0.0159, 0.4227], ["H", "2i", 0.1545, 0.6406, 0.3459], ["H", "2i", 0.1604, 0.5282, 0.1576], ["H", "2i", 0.2443, 0.5189, 0.9188], ["H", "2i", 0.2516, 0.7888, 0.3113], ["H", "2i", 0.2817, 0.3855, 0.4649], ["H", "2i", 0.43, 0.6881, 0.7588], ["H", "2i", 0.4463, 0.1579, 0.1467], ["H", "2i", 0.469, 0.8454, 0.0935], ["H", "2i", 0.4747, 0.2367, 0.6122], ["S", "2i", 0.0818, 0.1815, 0.0865], ["S", "2i", 0.1667, 0.0965, 0.7778]]}}, "values": {"formation_energy_eV_per_atom": 0.08, "energy_above_hull_meV_per_atom": 276, "cohesive_energy_eV_per_atom": 5.19, "band_gap_eV": 1.13, "gap_is_direct": false, "least_direct_gap_eV": 1.17, "density_g_per_cm3": 1.96, "volume_Å3_per_atom": 11.36, "magnetic_order": "none", "formation_energy_with_spin_orbit_eV_per_atom": 0.081, "band_gap_with_spin_orbit_eV": 1.11, "least_direct_gap_with_spin_orbit_eV": 1.15, "covalent_groups_of_non_metals_per_formula_unit": {"C4N2S2": 2, "C18H18N2": 1}, "dimensions_of_bonding": 0, "is_polar": false, "nearest_neighbours_Å": {"C–H": 1.08, "C–N": 1.16, "C–C": 1.37, "C–S": 1.73, "Pt–S": 2.28}, "neighbours": {"Pt": "4 S (2 at 2.28 and 2 at 2.29 Å) [PtS₄ square]", "C1 and C4": "1 N at 1.16 Å and 1 C at 1.41 Å (N–C–C 175 to 178°)", "C2 and C3": "2 C at 1.38 to 1.41 Å (121 to 122° apart) and 1 S at 1.73 Å", "C5 and C11": "1 H at 1.08 Å, 1 N at 1.34 to 1.35 Å and 1 C at 1.37 to 1.38 Å (N–C–C 120 to 121°)", "C6": "2 H at 1.09 Å (109° apart), 1 N at 1.49 Å and 1 C at 1.50 Å (N–C–C 110°)", "C7, C8, C10, C12 and C13": "1 H at 1.08 Å and 2 C at 1.37 to 1.39 Å (C–C–C 119 to 120°)", "C9": "3 C (2 at 1.39 and 1 at 1.50 Å)", "N1 and N3": "1 C at 1.16 Å", "N2": "3 C (1 at 1.34, 1 at 1.35 and 1 at 1.49 Å)", "H1, H2, H3, H4, H5, H6, H7, H8 and H9": "1 C at 1.08 to 1.09 Å", "S1 and S2": "1 C at 1.73 Å and 1 Pt at 2.28 to 2.29 Å (C–S–Pt 102°)"}, "lowest_mixture_of_other_formulas": [{"formula": "C", "share_of_atoms": 0.455}, {"formula": "(NH4)2S", "space_group": "Fm-3m", "share_of_atoms": 0.4, "formation_energy_eV_per_atom": -0.377, "structure_is_from": "OQMD"}, {"formula": "C3H6N6", "space_group": "P2_1/c", "share_of_atoms": 0.091, "formation_energy_eV_per_atom": -0.23}, {"formula": "PtS2", "space_group": "P-3m1", "share_of_atoms": 0.054, "formation_energy_eV_per_atom": -0.444, "structure_is_from": "the Materials Project"}], "energy_above_that_mixture_meV_per_atom": 276}, "measured": ["Measured at 296 K: a = 8.266 Å, b = 9.152 Å, c = 9.467 Å, α = 70.47°, β = 80.77° and γ = 83.34° (Yan and Zeng, Zeitschrift für Kristallographie - New Crystal Structures, 2021; COD 8104609). The relaxed volume is 6.0% smaller. In the measured cell, the relaxed fractional coordinates put every atom but H within 0.27 Å of its measured place, and every H within 0.48 Å. A measured place of H is often rough, above all where it was found with X-rays, which hardly see H and put it too near the atom that it is bonded to. One C atom's nearest N in the measured crystal lies at 1.13 Å, and in the relaxed one those two lie 1.16 Å apart. Either the calculation or the measurement may be at fault, since published coordinates are often much less sure than the cell."], "notes_on_the_results": {"notes": ["DFT reaches this structure both by itself and after a learned potential has taken the relaxation's first steps. No distortion of lower symmetry was looked for, except any that an order of spins or orbitals brings, so the crystal may be unstable against one.", "Its volume ends 6% smaller than in the measured structure from which it began. The calculation leaves out thermal and zero-point expansion.", "The strongest bonds, judged by their lengths, form separate C₁₈H₁₈N₂ and PtC₈N₄S₄ groups, and the shortest contact between those is H–H at 2.42 Å. That joins two of one kind of part, and not parts of different kinds. Between atoms other than H it is C–N at 3.07 Å.", "No moments survive from a start with parallel spins.", "The band gap is indirect, from the zone-boundary point k = (0.5, 0.5, 0.5) to the zone-boundary point k = (0.5, 0, 0). The least direct gap lies at the zone-boundary point k = (0.5, 0.5, 0.5). Here k is in the reciprocal axes of the conventional cell.", "In our tests on crystals of molecules, so narrow a gap in r²SCAN+rVV10 was typically 25 to 40% narrower than HSE06's."]}, "run_times": {"relaxation_and_ground_state": ["The learned potential PET-MAD, first guess at the structure, which DFT may not use (55 atoms): 40 s on 4 vCPUs (Intel Xeon).", "r²SCAN+rVV10 single point, 4 runs (55 atoms): from 6 s (12 k-points) to 21 s (75 k-points, spin-polarised) on 16 vCPUs, summing to 61 s.", "r²SCAN+rVV10 relaxation, 4 runs (55 atoms): from 13 s (75 k-points, 2 steps) to 34 s (36 k-points, 14 steps) on 16 vCPUs, summing to 1.7 min.", "r²SCAN+rVV10 single point with band energies, 3 runs (55 atoms, 18 k-points): from 14 s (bands at 15 k-points) to 44 s (bands at 78 k-points) on 16 vCPUs (Intel Xeon), summing to 1.7 min.", "r²SCAN+rVV10+SOC single point with band energies (55 atoms, 12 k-points, bands at 11 k-points): 32 s on 16 vCPUs (Intel Xeon).", "Together these used 82 vCPU-minutes."]}}